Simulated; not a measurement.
{"material": "amorphous Al₄₅Si₄₃P₁₂ oxide", "nominal_atomic_percent": {"Al": 15.87, "O": 64.73, "P": 4.23, "Si": 15.17}, "how_its_cells_were_made": "The learned potential PET-MAD-S 1.6 cooled 6 melts of about 99 atoms (starting temperature 3900 to 4200 K) at 85 to 93 K/ps, with its pressure corrected to DFT's, to 45% of their starting temperature, and then to 300 K in a few ps. VASP, in r²SCAN+rVV10 without spin, then relaxed each glass's atoms and volume at 0 K. Springs kept the hot anions from pairing. So fast a quench leaves more disorder than a real glass has, and the composition may really crystallise or unmix.", "cell": "Number 4 of 6. One cell's values scatter about the glass's.", "atoms_in_the_cell": {"Al": 16, "O": 64, "P": 4, "Si": 15}, "structure": {"method": "A learned potential's quench, last relaxed in r²SCAN+rVV10 by our DFT code.", "cubic_cell_side_angstrom": 10.974, "positions_angstrom": {"Al": [[2.66, 8.03, 2.81], [0.16, 4.38, 2.29], [9.44, 10.86, 5.21], [6.93, 4.59, 2.9], [1.08, 9.83, 3.85], [9.52, 3.11, 4.82], [3.7, 0.25, 2.88], [6.85, 6.78, 9.92], [6.73, 4.39, 5.51], [2.43, 7.35, 5.68], [6.47, 1.5, 9.79], [4.64, 10.82, 9.04], [0.37, 9.19, 6.69], [3.93, 5.19, 3.84], [7.33, 10.04, 10.81], [10.14, 8.11, 3.31]], "O": [[3.6, 3.0, 0.19], [3.83, 4.74, 2.2], [5.64, 4.85, 4.17], [3.92, 2.03, 6.39], [5.64, 1.15, 8.21], [10.22, 0.85, 9.77], [6.33, 3.18, 9.88], [10.05, 2.29, 6.34], [9.4, 3.2, 10.48], [6.71, 3.67, 1.44], [8.1, 7.25, 8.44], [7.96, 3.9, 4.27], [2.77, 5.46, 10.83], [10.46, 5.41, 9.77], [7.17, 8.04, 0.16], [8.2, 10.91, 6.42], [8.03, 5.22, 10.5], [3.2, 6.85, 4.12], [0.08, 10.95, 6.22], [1.27, 10.24, 9.93], [10.23, 4.62, 5.45], [3.38, 7.59, 1.34], [7.22, 6.1, 2.17], [10.23, 9.6, 4.27], [1.56, 8.9, 5.42], [6.26, 8.46, 2.6], [5.78, 10.85, 10.35], [9.83, 4.9, 1.25], [6.77, 8.61, 6.35], [7.6, 10.36, 1.53], [3.35, 1.61, 3.98], [1.37, 7.69, 10.66], [4.31, 9.51, 8.04], [1.12, 1.38, 8.11], [3.2, 0.77, 1.27], [9.95, 6.95, 4.63], [3.15, 3.94, 4.91], [6.38, 2.88, 6.3], [6.99, 5.86, 6.42], [10.15, 8.56, 9.74], [9.7, 8.83, 7.15], [3.61, 7.21, 6.92], [1.07, 6.25, 5.87], [0.88, 8.29, 2.86], [7.92, 1.02, 10.59], [5.77, 7.27, 8.37], [9.9, 1.37, 1.39], [5.67, 0.17, 5.87], [1.49, 3.79, 1.43], [5.38, 0.02, 2.87], [0.63, 5.51, 3.52], [1.59, 2.16, 5.66], [1.46, 1.74, 10.72], [3.49, 0.96, 9.73], [0.74, 0.49, 3.17], [3.72, 7.63, 9.68], [8.94, 8.02, 2.12], [7.93, 9.71, 9.18], [9.3, 1.25, 4.08], [1.25, 8.55, 8.05], [7.43, 10.06, 4.22], [10.61, 3.02, 3.29], [5.7, 5.64, 10.59], [2.85, 9.76, 3.31]], "P": [[3.02, 2.46, 5.19], [2.98, 1.6, 0.04], [9.57, 4.75, 10.71], [10.95, 5.82, 4.89]], "Si": [[2.84, 7.07, 10.91], [0.42, 1.52, 6.65], [4.21, 7.92, 8.2], [5.51, 1.6, 6.63], [10.45, 1.42, 2.9], [2.91, 4.32, 0.97], [6.95, 7.24, 7.18], [9.36, 1.64, 10.88], [6.57, 4.33, 10.96], [7.43, 7.62, 1.8], [0.78, 8.7, 9.58], [6.64, 10.04, 2.76], [9.02, 8.69, 8.6], [0.81, 0.76, 9.57], [6.96, 10.15, 5.77]]}}, "density": {"method": "The volume that VASP's r²SCAN+rVV10 gave after the learned potential's quench.", "known_error": "It was 4% from the measured density (root mean square) in 45 oxide glasses and dense films.", "g_per_cm3": 2.51}, "thermal_conductivity": {"method": "Calculated by the harmonic theory of Allen and Feldman, in r²SCAN+rVV10 without spin, by our plane-wave PAW DFT code. That relaxed the cell's atoms again at its volume, to 0.003 eV/Å, and found its force constants by perturbation theory, at 500 eV and Γ. They were interpolated to 4×4×4 wavevectors, with the long-ranged forces of the Born charges. A mode's diffusivity sums its couplings to the others by the heat flux, and we gave that sum's delta function a Gaussian's standard deviation of 1.5 meV, which is four spacings of the lower half of the modes. The modes have Bose–Einstein statistics, and the structure is frozen at every temperature. Anharmonicity, the long free paths of sound waves, any electrons' heat and a film's interfaces are left out.", "known_error": "It usually reads low, and it failed its check on films. For about 55 bulk oxide glasses at room temperature, it gave a median 0.8 of the measured value, and 0.65 to 1.1 for eight in ten. About a quarter of those were measured as diffusivities, which we multiplied by our own heat capacities. For 19 oxide and nitride films the median was 0.8 too, but that range was 0.5 to 1.6, and it predicted the changes between one laboratory's films no better than assuming none. In–Zn and In–Ga–Zn oxides read 0.45 to 0.75, and no oxide of Hf or Zr could be checked. Other temperatures are nearly unchecked, and the cold values can be much lower still, as Si₃N₄'s was at 100 K.", "at_300_k_w_per_m_k": 0.976, "along_x_y_and_z_at_300_k_w_per_m_k": [0.859, 1.04, 1.02], "by_temperature_w_per_m_k": {"100 K": 0.456, "150 K": 0.655, "200 K": 0.797, "250 K": 0.899, "300 K": 0.976, "400 K": 1.08, "500 K": 1.14, "600 K": 1.18}}, "dielectric_response": {"method": "Perturbation theory in r²SCAN+rVV10 by our DFT code, on a shifted 2×2×2 mesh, with the ions' part from the harmonic modes at Γ. One soft mode can dominate that part in a cell.", "known_error": "These weren't themselves checked against measurements. In 356 oxide cells both constants were a median 2% above those of a method in VASP, whose static constant erred by about 25% against measured oxides. That one was 1.6 to 1.8 times too high for five of nine films with much La or Zr, and only 0.4 to 0.6 of the four highest measured constants, those of Nb₂O₅, SrTa₂O₆, LaLuO₃ and a bismuth borate.", "electronic_dielectric_constant": 2.35, "static_dielectric_constant": 5.15, "mean_born_charges_e": {"Al": 2.72, "O": -1.65, "P": 3.5, "Si": 3.19}}, "run_times": ["r²SCAN+rVV10 relaxation, perturbation theory with a field and Allen–Feldman sums in our DFT code (99 atoms): 413 s on 16 vCPUs (AMD EPYC)."]}